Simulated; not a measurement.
{"step": "NH2* → NH* + H*", "covered_by": "NH*, 10 in the cell, or 9.1 a nm²", "face": "Ir(211)", "about": "Part of a network of reactions for the thermal atomic layer deposition of Ir on itself. The slab was cut from the crystal at rev-vdW-DF2's lattice (a = 3.859 Å), and is 8.5 Å thick, with its lowest 50% of atoms held. It has (111) terraces three atoms wide, between (100) steps. In rev-vdW-DF2's tests of this slab with Cl, CO and an adatom, a finer k-mesh than the energies' moved an energy of adsorption by up to 0.008 eV (0.4%), a wider cell (where the site was the same) by 0.009 eV (0.5%), and more held layers by 0.02 eV (1.2%), where the percentages are of those energies' mean size.", "method": "Plane-wave PAW DFT in our DFT code. rev-vdW-DF2 made the structures and vibrations, from starts that learned potentials proposed, and r²SCAN+rVV10, optB88-vdW and RPBE are single points on those structures. optB88-vdW is close kin to rev-vdW-DF2, so their agreement shows little. RPBE has no dispersion, so it binds large fragments too weakly, to the slab and to each other. A star marks what is adsorbed. Energies are electronic, with no zero-point energy unless they say so. PET-MAD ran with D3 dispersion. The slab is Ir72, with its lowest 36 atoms held, in a cell of 1.09 nm² by 25 Å, with a dipole correction. Its k-mesh is 2×2 shifted for structures and 3×3 shifted for energies, which are extrapolated from a Gaussian smearing of 0.2 eV. Each energy had a search for lower electronic states. rev-vdW-DF2's also tested for a magnet, and the other methods have spin only where it found one. In a bond or a structure the slab's atoms are marked (s) and the layer's (l), and z is from the slab's highest atom under the layer alone. Atoms count as bonded within 1.22 times the sum of their covalent radii plus 0.1 Å, and hollows of different stacking aren't told apart. Wavenumbers are with the slab held still, so by the reduced mass the stretch of a bond to one of its atoms is too low, by up to about half where that atom is much the lighter. The layer is held still too, so the stretch of a heavy atom's bond to one of its light atoms can be several times too low. The layer's copies are spectators, and whatever the equation names is added to them. Every structure has that same count, which stay whole on the slab but are arranged anew, and its energy is taken against the layer alone, as its own search arranged it, which needn't be the lowest way. What is added can squeeze the spectators into the rest of a small cell, which can cost more than on a wide face at this coverage. Only a metal atom that is added, bare or in a complex, may bond to spectators, and not if one of its ligands is their like. Any other bond to one counts as another species, and so as another step. Whether such a layer would form, or last at a process's temperature, isn't tested here. Each reactant and product is at its lowest found, in a cell of its own with the whole layer.", "the_layer_alone_in_rev-vdW-DF2": {"copies_by_their_bonds": {"N to 3 Ir": 5, "N to 2 Ir": 5}}, "search": "The learned potential PET-MAD began 18 scans and 40 guesses with the bonds half made, tried tops in 64 further arrangements of the spectators, and refined the lowest. DFT tried 2 of its lowest paths, and a lower one may exist. Moves between sites, of the spectators too, are taken to be faster than the step.", "known_errors": ["Against 15 barriers of small molecules on Ru, Rh, Ir and NiAl, derived from measurements (three are those of functionals that match molecular beams, one of them RPBE), the mean absolute error was 0.41 eV (46% of the mean size) in rev-vdW-DF2, 0.50 (55%) in r²SCAN+rVV10, 0.35 (39%) in optB88-vdW and 0.16 (18%) in RPBE. On average rev-vdW-DF2 put the 7 from the gas 0.56 eV (77%) too low, the 5 splittings on the surface 0.29 eV (31%) too low and the 3 recombinations 0.28 eV (22%) too high. In rev-vdW-DF2, 29 differences between them of over 0.2 eV (0.87 on average) were 58% off, and 86% had the right sign. So rev-vdW-DF2 missed our pass mark (0.2 eV and 25%, with differences under 50% off and 85% right in sign). RPBE met it. Trends between faces are barely tested. No measured case had a halogen, a precursor or a large ligand, or was on Mo or a silicide.", "That check is of clean faces. Among spectators only two values were checked, water's binding among O on Ru and CO's barrier to burning among O on Rh (with 0.44 of a layer, against the measured 0.5), and the mean absolute error was 0.18 eV (20% of the mean size) in rev-vdW-DF2, 0.33 (37%) in r²SCAN+rVV10, 0.18 (21%) in optB88-vdW and 0.27 (30%) in RPBE. These are too few for a pass.", "A lower arrangement may exist. A fragment that is no step's reactant has seldom had such a start.", "Of 161 random states and tops on covered faces, a search twice as long from another seed found one lower by over 0.1 eV for 29 (18%), by 1.12 eV at most, and only a higher one for 25. It found one for 1 of the 2 that had none.", "In 14 random cases with no spin in the narrower cells, VASP's r²SCAN+rVV10 gave the saddles' heights over their two ends within 0.008 eV of this program's on average (1.0% of their mean size), and 0.04 eV at worst."], "outcome": "The top is a saddle that was converged on DFT's forces, with a negative curvature along its mode. DFT relaxations from its two sides gave the structures before and after it. Those could stop at 0.05 eV/Å, so either may be a shelf and no true minimum.", "top_above_the_reactants_eV": {"covered": {"rev-vdW-DF2": 1.17, "r²SCAN+rVV10": 1.22, "optB88-vdW": 1.19, "RPBE": 1.3, "range": "0.13 eV, 11% of their mean size (0.05 eV without RPBE)"}, "clean": {"rev-vdW-DF2": 1.38, "r²SCAN+rVV10": 1.41, "optB88-vdW": 1.44, "RPBE": 1.51}}, "top_above_the_products_eV": {"covered": {"rev-vdW-DF2": 0.51, "r²SCAN+rVV10": 0.59, "optB88-vdW": 0.51, "RPBE": 0.66, "range": "0.15 eV, 26% of their mean size (0.08 eV without RPBE)"}, "clean": {"rev-vdW-DF2": 1.27, "r²SCAN+rVV10": 1.34, "optB88-vdW": 1.3, "RPBE": 1.37}}, "reaction_energy_eV": {"covered": {"rev-vdW-DF2": 0.65, "r²SCAN+rVV10": 0.62, "optB88-vdW": 0.68, "RPBE": 0.64, "range": "0.06 eV, 9% of their mean size (0.06 eV without RPBE)", "signs": "agree"}, "clean": {"rev-vdW-DF2": 0.11, "r²SCAN+rVV10": 0.07, "optB88-vdW": 0.14, "RPBE": 0.14}}, "rise_of_the_top_from_the_clean_face_eV": {"rev-vdW-DF2": 0.93, "r²SCAN+rVV10": 0.94, "optB88-vdW": 0.88, "RPBE": 1.13, "range": "0.25 eV, 26% of their mean size (0.06 eV without RPBE)", "signs": "agree"}, "rates": {"about": "By transition-state theory, at kT/h over the highest in free energy of the top and the two sides, with no tunnelling, diffusion or count of equivalent paths. Where two fragments meet, a constant is per site, and is to be multiplied by both coverages. The adsorbate's atoms vibrate harmonically on a rigid slab, with imaginary modes and those under 50 cm⁻¹ raised to that, which understates the entropy of what is loosely bound. They leave out the layer's own vibrations and the entropy of its arrangements.", "°C": [200, 300, 400], "forward": {"rev-vdW-DF2_zero_point_change_to_the_top_eV": -0.22, "rev-vdW-DF2_prefactor_over_the_top_at_300_°C_per_s": "6.0e+12", "log10_rate_constant_per_s": {"rev-vdW-DF2": [2.6, 4.4, 5.7], "r²SCAN+rVV10": [2.1, 4.0, 5.4], "optB88-vdW": [2.4, 4.2, 5.5], "RPBE": [1.2, 3.2, 4.7], "range": [1.4, 1.2, 1.0], "range_without_RPBE": [0.5, 0.4, 0.3]}}, "backward": {"rev-vdW-DF2_zero_point_change_to_the_top_eV": -0.08, "rev-vdW-DF2_prefactor_over_the_top_at_300_°C_per_s": "1.0e+13", "log10_rate_constant_per_s": {"rev-vdW-DF2": [8.3, 9.2, 9.8], "r²SCAN+rVV10": [7.5, 8.5, 9.2], "optB88-vdW": [8.3, 9.2, 9.8], "RPBE": [6.7, 7.9, 8.7], "range": [1.6, 1.3, 1.1], "range_without_RPBE": [0.8, 0.7, 0.6]}}}, "in_rev-vdW-DF2": {"apart": {"NH2*": "N to 2 Ir", "H*": "H to 2 Ir", "NH*": "N to 3 Ir"}, "along_the_path": {"before": {"eV_against_the_top_on_the_structures_mesh": -1.17, "parting_N1–H2_Å": 1.03, "bonded": "N to 2 Ir"}, "top": {"eV_against_the_top_on_the_structures_mesh": 0.0, "parting_N1–H2_Å": 1.68, "bonded": "N to 2 Ir; H to 1 Ir"}, "after": {"eV_against_the_top_on_the_structures_mesh": -0.24, "parting_N1–H2_Å": 2.96, "bonded": "N to 2 Ir; H to 1 Ir"}}, "at_the_top": {"bonds_to_the_slab_Å": {"N1–Ir(s)": [2.02, 2.02], "H2–Ir(s)": [1.75]}, "own_bonds_Å": {"N1–H3": 1.03}, "bader_charge_e": -0.44, "bader_charges_e": {"N1": -0.89, "H2": 0.12, "H3": 0.32}, "work_function_eV": {"the_layer_alone": 3.67, "with_it": 3.71}, "wavenumbers_cm-1": "707i 417 432 539 791 867 904 921 3233", "to_the_nearest_spectators_Å": ["H2–N(l) 2.43", "N1–N(l) 2.94", "N1–N(l) 2.96"], "structure_Å": "N1 0.00 0.00 0.96; H2 1.08 1.11 0.31; H3 -0.06 -0.10 1.98; Ir(s) 0.32 -1.72 -0.04; Ir(s) -1.76 -0.01 -0.03; Ir(s) 1.90 2.26 -0.72; N(l) 1.10 3.52 0.61; N(l) 1.27 -2.61 1.43; N(l) -2.83 0.75 1.41"}}, "run_times": ["a search for a fragment's layers with the learned potential PET-MAD (120 atoms): 3,368 s on 16 vCPUs (AMD EPYC).", "anneals by molecular dynamics, and relaxations with a learned potential, and not DFT (92 atoms): 101 s on one shared H100.", "relaxations with a learned potential, and not DFT (92 atoms): 2 s on one shared H100.", "rev-vdW-DF2 relaxation of a slab in our DFT code, 5 runs (92 atoms): 107 to 181 s each on 16 vCPUs (AMD EPYC, Intel Xeon).", "rev-vdW-DF2 single point on a slab in our DFT code, with a search for lower electronic states, 3 runs (92 to 95 atoms): 28 to 389 s each on 16 vCPUs (AMD EPYC).", "a search for a fragment's poses with the learned potential PET-MAD (75 atoms): 74 s on 16 vCPUs (AMD EPYC).", "a search for a step's saddles with the learned potential PET-MAD, 2 runs (75 to 95 atoms): 617 to 2,509 s each on 16 vCPUs (AMD EPYC, Intel Xeon).", "a search for a fragment's poses among spectators with the learned potential PET-MAD (95 atoms): 183 s on 16 vCPUs (AMD EPYC).", "rev-vdW-DF2 search for a saddle and its ends in our DFT code, with the learned potential PET-MAD choosing the steps (95 atoms): 1,220 s on 16 vCPUs (Intel Xeon).", "r²SCAN+rVV10 single point on a slab in our DFT code, with a search for lower electronic states, 2 runs (92 to 95 atoms): 202 to 278 s each on 16 vCPUs (AMD EPYC).", "optB88-vdW single point on a slab in our DFT code, with a search for lower electronic states, 2 runs (92 to 95 atoms): 49 to 80 s each on 16 vCPUs (AMD EPYC).", "RPBE single point on a slab in our DFT code, with a search for lower electronic states, 2 runs (92 to 95 atoms): 33 to 226 s each on 16 vCPUs (AMD EPYC, Intel Xeon).", "rev-vdW-DF2 force constants of an adsorbate by finite differences in our DFT code (95 atoms): 644 s on 16 vCPUs (Intel Xeon)."]}